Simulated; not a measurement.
{"formula": "Na3Sb", "space_group": "P6_3/mmc", "property": "relaxed structure and formation energy", "method": {"name": "r²SCAN+rVV10", "program": "dft", "known_error": "On compounds with a large volume per atom in our tests, it missed measured formation enthalpies by 0.06 eV per atom and volumes by 1.7% on average. Its competing phases and elements may have used one too. Put on one zero, their energies agreed within 0.13 meV per atom in nine of ten, but about one magnetic run in fifty ended in another state."}, "notes": ["A learned potential took the relaxation's first steps, and DFT finished it. No distortion of lower symmetry was looked for, except any that an order of spins or orbitals brings, so the crystal may be unstable against one.", "The values with spin–orbit coupling rest on a further run, with no atom moved. All the others leave it out.", "The hull is built from a list of measured and predicted phases of these elements, in the same method. Most of those were relaxed by a learned potential and then loosely by DFT, which in a few left the potential's cell as it was.", "A label such as Na1 counts that element's sites, in the structure's order.", "The formation energy is relative to bcc Na and rhombohedral Sb.", "Without spin–orbit coupling, a narrow gap in r²SCAN+rVV10 of a compound of Sb, Te, Hg or Tl can be too wide as well as too narrow.", "With spin–orbit coupling a gap in r²SCAN+rVV10 is usually too narrow, so it needn't be nearer the real one than the gap without."], "values": {"formation_energy_eV_per_atom": -0.561, "energy_above_hull_meV_per_atom": 0, "cohesive_energy_eV_per_atom": 2.11, "band_gap_eV": 0.98, "gap_is_direct": true, "least_direct_gap_eV": 0.98, "density_g_per_cm3": 2.75, "volume_Å3_per_atom": 28.75, "magnetic_order": "none", "formation_energy_with_spin_orbit_eV_per_atom": -0.561, "band_gap_with_spin_orbit_eV": 0.81, "least_direct_gap_with_spin_orbit_eV": 0.81, "dimensions_of_bonding": 3, "is_polar": false, "nearest_neighbours_Å": {"Na–Sb": 3.06}, "neighbours": {"Na1": "3 Sb at 3.06 Å and 6 Na at 3.44 Å", "Na2": "4 Sb (1 at 3.14 and 3 at 3.44 Å) and 7 Na (1 at 3.15 and 6 at 3.44 Å)", "Sb": "11 Na (3 at 3.06, 2 at 3.14 and 6 at 3.44 Å)"}, "lowest_mixture_of_other_formulas": [{"formula": "Na27Sb10", "space_group": "C2/m", "share_of_atoms": 0.925, "formation_energy_eV_per_atom": -0.516, "structure_is_by_analogy": true}, {"formula": "Na", "share_of_atoms": 0.075}], "energy_above_that_mixture_meV_per_atom": -84}, "measured": ["Measured at an unlisted temperature: a = 5.355 Å and c = 9.496 Å (Zeitschrift für Physikalische Chemie, Abteilung B: Chemie der Elementarprozesse, Aufbau der Materie 37, 323, 1937; COD 1010292). Cells that old were often given in kX units, and so may be 0.2% too short. The relaxed volume is 2.5% smaller. In the measured cell, the relaxed fractional coordinates put every atom within 0.01 Å of its measured place.", "The measured enthalpy of formation is −0.53 eV per atom, at 298 K, taken here to be of the form with space group P6_3/mmc (quoted by Stevanović et al., Physical Review B, 2012).", "The measured melting point is 1129 K, by thermal analysis (quoted by Villachica, thesis, 1966).", "A measured enthalpy of formation is usually for about 298 K, and from the elements in their standard states. It includes zero-point motion and the heat that the compound and its elements take up from 0 K, which a calculated formation energy leaves out.", "Measured: band gap 1.1 eV (hexagonal, Na3As type, n-type).", "Measured: band gap 1.1 eV (hexagonal, n-type photocathode).", "Measured: band gap 1.1 eV (α).", "Measured: density 2.69 g/cm³ (Na3As type, X-ray density).", "Measured: density 2.67 g/cm³ (hexagonal, calculated from crystal structure).", "Measured: formation enthalpy -197.6 kJ/mol, or -0.512 eV/atom.", "Measured: formation enthalpy -200 kJ/mol, or -0.52 eV/atom.", "Measured: formation enthalpy -200 kJ/mol (298 K, thermochemical tables).", "Measured: volume 29.48 Å³/atom (diffraction)."], "structure": {"cell": {"a": 5.305, "c": 9.436}, "sites": [["Na", "2b", 0, 0, 0.25], ["Na", "4f", "1/3", "2/3", 0.5832], ["Sb", "2c", "1/3", "2/3", 0.25]], "relaxed_in": "r²SCAN+rVV10", "before_relaxation": {"source": "a measured one from the Crystallography Open Database", "space_group": "P6_3/mmc", "cell": {"a": 5.355, "c": 9.496}, "sites": [["Na", "2b", 0, 0, 0.25], ["Na", "4f", "1/3", "2/3", 0.583], ["Sb", "2c", "1/3", "2/3", 0.25]]}}, "notes_on_the_results": {"notes": ["Another structure of this formula, one built by analogy with a form of Na₃As, in space group P6_3cm, is level with the crystal, and has nearly the same volume.", "The relaxed crystal is itself among the listed phases, one from the Materials Project, and the Materials Project or the COD lists a sample in its space group.", "No moments survive from a start with parallel spins.", "The band gap is direct, at Γ."]}, "run_times": {"relaxation_and_ground_state": ["r²SCAN+rVV10 single point, 3 runs (8 atoms): from 6 s (196 k-points) to 11 s (75 k-points) on 4 vCPUs (Intel Xeon), summing to 26 s.", "r²SCAN+rVV10 relaxation (8 atoms, 108 k-points, 5 steps): 10 s on 4 vCPUs (Intel Xeon).", "r²SCAN+rVV10 single point with band energies, 2 runs (8 atoms, 144 k-points): 9 s (bands at 3 k-points) and 14 s (bands at 64 k-points) on 4 vCPUs (Intel Xeon).", "r²SCAN+rVV10+SOC single point with band energies, 2 runs (8 atoms, 75 k-points): 4 s (with a search for the band edges over many further k-points) and 5 s (bands at 10 k-points) on 16 vCPUs (AMD EPYC).", "Together these used 6.3 vCPU-minutes."]}}